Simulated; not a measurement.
{"material": "LaScO₃/KNbO₃ on DyScO₃(001)", "family": "junctions of perovskite oxides", "design": {"substrate": "DyScO3", "face": "001", "first": "LaScO3", "second": "KNbO3"}, "junction": "LaScO₃/KNbO₃ on DyScO₃(001)", "structure": "perovskite", "substrate": "DyScO₃", "face": "(001)", "method": {"program": "dft", "version": "0.2.0 for most permittivities and relaxations of superlattices", "settings": "PAW at 520 eV. Each layer is relaxed in r²SCAN as a strained bulk crystal. Its band edges are those of a dielectric-dependent hybrid, which is PBE0 with its share of exact exchange set once to the inverse of the layer's electronic permittivity in r²SCAN. r²SCAN adds the shifts from a finer k-mesh and from spin–orbit coupling. The potentials at the atoms of an r²SCAN superlattice line up the two layers, whose middles are held while the interfaces relax, and the barriers are the mean of its two interfaces'."}, "check_against_measurements": {"summary": "The barrier for holes was compared with five measured junctions (Schafranek et al., 2011; Treske et al., 2015; Baniecki et al., 2017; Kim et al., 2019; Hoffmann et al., 2026), which are too few for a verdict. Two of the five are photoemission values that their authors think 0.3 and 0.4 eV too small, and two more junctions were left out since laboratories disagree. Its mean error was 0.58 eV in a value, more than the measured values' mean size of 0.34 eV, and 0.43 eV in a change between two junctions, which beats predicting no change (0.73 eV) only through one of the five. Two barriers calculated as 1.1 eV were measured as 0.16 and 0.30 eV, and one calculated as −0.54 eV as 0.15 eV. HSE06, which hadn't been chosen beforehand, did better on the same five, with 0.37 eV in a value and 0.16 eV in a change. The barrier for electrons did worse than predicting no change, with a mean error of 1.2 eV on six junctions, whose values were derived from valence offsets and gaps, or from tunnelling fits that their authors call underestimates (Kim et al., 2017 and 2019; Cho et al., 2021). Alloys and the gaps are unchecked.", "properties": {"barrier for holes": {"bar": "missed, with too few cases, an error in a change of 0.43 eV, against a bar of 0.35 and 0.73 for predicting no change, and an error in a value of 0.58 eV, against a bar of 0.17", "least_change_taken_as_resolved": "0.75 eV"}}, "failed": {"barrier for electrons": "an error in a change of 0.83 eV, against a bar of 0.13 and 0.27 for predicting no change"}}, "warnings": "An alloy is one small ordered cell, the interfaces are undoped, and the atoms don't vibrate. Whether a layer could be grown, or would relax its strain, separate or take another structure, is untested. Each bulk layer keeps a centre of inversion, so a ferroelectric is calculated unpolarised. The superlattice's free planes can polarise. In five junctions with a titanate, barring their moves in the plane changed the r²SCAN line-up by up to 0.05 eV. Relaxed in the DFT code's r²SCAN, eleven alloys' lattice constants lay from 0.1% below to 0.8% above the interpolated ones, so an alloy's strains can be out by that much. Two B cations in equal amounts are in rock-salt order, whose gap may be far from a random alloy's. The layers share an AO plane at one interface and a BO₂ plane at the other, and the barriers are the mean of the two. Those planes leave no charge even where the cations' valences differ, so any electron gas is left out.", "definitions": "The barrier for electrons is the second layer's conduction edge less the first's, and that for holes is the first's valence edge less the second's. Of the four methods, the last is the result, and the only one that the check against measurements speaks of. The substrate only sets the lattice in the plane. Strain is positive under tension, against a lattice that in an alloy is interpolated linearly between calculated ones.", "barriers_from_the_first_layer_into_the_second_eV": {"r²SCAN": {"electrons": -2.801, "holes": 0.288}, "HSE06": {"electrons": -3.231, "holes": 0.281}, "dielectric-dependent hybrid": {"electrons": -3.272, "holes": 0.062}, "that hybrid with spin–orbit coupling": {"electrons": -3.317, "holes": 0.062}}, "calculated_alignment": "between straddling and staggered, as one barrier is under 0.1 eV", "layers": [{"material": "LaScO₃", "is_an_ordered_model_of_an_alloy": false, "strains_along_the_cell_vectors_in_the_plane_percent": [-2.9, -2.9], "principal_strains_in_the_plane_percent": [-2.9, -2.9], "strain_along_the_growth_percent": 2.51, "mean_bonds_A": {"Sc–O": 2.08}, "mean_B_O_B_angles_degrees": {"in the plane": 147.7, "across the plane": 151.8}, "electronic_permittivity_r2scan": 4.66, "share_of_exact_exchange": 0.215, "orbitals_of_the_edges_r2scan": {"valence": {"O 2p": 0.958, "Sc 3p": 0.005, "La 5p": 0.011, "La 5d": 0.019, "La 4f": 0.006}, "conduction": {"O 2p": 0.029, "Sc 3d": 0.633, "La 5d": 0.12, "La 4f": 0.216}}, "gap_eV": {"r²SCAN": 4.498, "HSE06": 5.824, "dielectric-dependent hybrid": 6.212, "that hybrid with spin–orbit coupling": 6.212}, "structure_before_relaxing_A": {"symbols": ["O", "O", "O", "O", "O", "O", "O", "O", "O", "O", "O", "O", "Sc", "Sc", "Sc", "Sc", "La", "La", "La", "La"], "cell": [[5.567, 0.0, 0.0], [0.0, 5.567, 0.0], [0.0, 0.0, 8.25119]], "positions": [[1.252575, 1.530925, -0.206297], [4.036075, 1.252575, 0.206297], [1.530925, 4.314425, -0.206297], [4.314425, 4.036075, 0.206297], [0.278326, 0.0, 2.062798], [2.505174, 2.7835, 2.062798], [1.252575, 1.530925, 4.331892], [4.036075, 1.252575, 3.919298], [1.530925, 4.314425, 4.331892], [4.314425, 4.036075, 3.919298], [-0.278326, 0.0, 6.188393], [3.061826, 2.7835, 6.188393], [0.0, 0.0, 0.0], [2.7835, 2.7835, 0.0], [0.0, 0.0, 4.125595], [2.7835, 2.7835, 4.125595], [2.7835, 0.0, 2.062798], [0.0, 2.7835, 2.062798], [2.7835, 0.0, 6.188393], [0.0, 2.7835, 6.188393]]}, "structure_after_relaxing_A": {"symbols": ["O", "O", "O", "O", "O", "O", "O", "O", "O", "O", "O", "O", "Sc", "Sc", "Sc", "Sc", "La", "La", "La", "La"], "cell": [[5.567, 0.0, 0.0], [0.0, 5.567, 0.0], [0.0, 0.0, 8.310597]], "positions": [[1.124443, 1.661438, 7.885599], [3.907943, 1.122062, 0.424998], [1.659057, 4.444938, 7.885599], [4.442557, 3.905562, 0.424998], [0.506099, 0.13057, 2.077649], [2.277401, 2.91407, 2.077649], [1.124443, 1.661438, 4.580296], [3.907943, 1.122062, 3.730301], [1.659057, 4.444938, 4.580296], [4.442557, 3.905562, 3.730301], [5.060901, -0.13057, 6.232948], [3.289599, 2.65293, 6.232948], [0.0, -0.0, 0.0], [2.7835, 2.7835, 0.0], [-0.0, -0.0, 4.155298], [2.7835, 2.7835, 4.155298], [2.846686, -0.208468, 2.077649], [-0.063186, 2.575032, 2.077649], [2.720314, 0.208468, 6.232948], [0.063186, 2.991968, 6.232948]]}}, {"material": "KNbO₃", "is_an_ordered_model_of_an_alloy": false, "strains_along_the_cell_vectors_in_the_plane_percent": [-1.5, -1.5], "principal_strains_in_the_plane_percent": [-1.5, -1.5], "strain_along_the_growth_percent": 0.59, "mean_bonds_A": {"Nb–O": 1.982}, "mean_B_O_B_angles_degrees": {"in the plane": 179.9, "across the plane": 179.9}, "electronic_permittivity_r2scan": 5.66, "share_of_exact_exchange": 0.177, "orbitals_of_the_edges_r2scan": {"valence": {"O 2p": 1.0}, "conduction": {"Nb 4d": 1.0}}, "gap_eV": {"r²SCAN": 1.985, "HSE06": 2.874, "dielectric-dependent hybrid": 3.001, "that hybrid with spin–orbit coupling": 2.956}, "structure_before_relaxing_A": {"symbols": ["O", "O", "O", "O", "O", "O", "O", "O", "O", "O", "O", "O", "Nb", "Nb", "Nb", "Nb", "K", "K", "K", "K"], "cell": [[5.567, 0.0, 0.0], [0.0, 5.567, 0.0], [0.0, 0.0, 8.064994]], "positions": [[1.252575, 1.530925, -0.201653], [4.036075, 1.252575, 0.201653], [1.530925, 4.314425, -0.201653], [4.314425, 4.036075, 0.201653], [0.27831, 0.0, 2.016248], [2.50519, 2.7835, 2.016248], [1.252575, 1.530925, 4.23415], [4.036075, 1.252575, 3.830843], [1.530925, 4.314425, 4.23415], [4.314425, 4.036075, 3.830843], [-0.27831, 0.0, 6.048745], [3.06181, 2.7835, 6.048745], [0.0, 0.0, 0.0], [2.7835, 2.7835, 0.0], [0.0, 0.0, 4.032497], [2.7835, 2.7835, 4.032497], [2.7835, 0.0, 2.016248], [0.0, 2.7835, 2.016248], [2.7835, 0.0, 6.048745], [0.0, 2.7835, 6.048745]]}, "structure_after_relaxing_A": {"symbols": ["O", "O", "O", "O", "O", "O", "O", "O", "O", "O", "O", "O", "Nb", "Nb", "Nb", "Nb", "K", "K", "K", "K"], "cell": [[5.567, 0.0, 0.0], [0.0, 5.567, 0.0], [0.0, 0.0, 8.039126]], "positions": [[1.390436, 1.39305, 8.038297], [4.173936, 1.39045, 0.000829], [1.393064, 4.17655, 8.038297], [4.176564, 4.17395, 0.000829], [0.000882, 0.000105, 2.009781], [2.782618, 2.783605, 2.009781], [1.390436, 1.39305, 4.020391], [4.173936, 1.39045, 4.018734], [1.393064, 4.17655, 4.020391], [4.176564, 4.17395, 4.018734], [5.566118, -0.000105, 6.029344], [2.784382, 2.783395, 6.029344], [0.0, -0.0, -0.0], [2.7835, 2.7835, -0.0], [0.0, -0.0, 4.019563], [2.7835, 2.7835, 4.019563], [2.783458, -8e-05, 2.009781], [4.2e-05, 2.78342, 2.009781], [2.783542, 8e-05, 6.029344], [-4.2e-05, 2.78358, 6.029344]]}}], "superlattice": {"thicknesses_A": {"KNbO₃": 22.1, "LaScO₃": 27.0}, "atoms_held": [1, 3, 6, 8, 11, 14, 17, 20, 23, 26, 29, 31, 34, 36, 39, 42, 45, 48, 51, 53, 56, 59, 63, 66, 70, 73, 76, 79, 82, 85, 89, 92, 95, 98, 102, 105, 108, 111, 115, 118], "structure_before_relaxing_A": {"symbols": ["O", "O", "O", "O", "O", "O", "O", "O", "O", "O", "O", "O", "O", "O", "O", "O", "O", "O", "O", "O", "O", "O", "O", "O", "O", "O", "O", "O", "O", "O", "O", "O", "O", "Nb", "Nb", "Nb", "Nb", "Nb", "Nb", "Nb", "Nb", "Nb", "Nb", "Nb", "K", "K", "K", "K", "K", "K", "K", "K", "K", "K", "K", "O", "O", "O", "O", "O", "O", "O", "O", "O", "O", "O", "O", "O", "O", "O", "O", "O", "O", "O", "O", "O", "O", "O", "O", "O", "O", "O", "O", "O", "O", "O", "O", "O", "O", "O", "O", "O", "O", "O", "Sc", "Sc", "Sc", "Sc", "Sc", "Sc", "Sc", "Sc", "Sc", "Sc", "Sc", "Sc", "Sc", "La", "La", "La", "La", "La", "La", "La", "La", "La", "La", "La", "La", "La"], "cell": [[5.567, 0.0, 0.0], [0.0, 5.567, 0.0], [0.0, 0.0, 49.117037]], "positions": [[1.390436, 1.39305, 49.116208], [1.390436, 1.39305, 8.038297], [1.390436, 1.39305, 16.077423], [4.173936, 1.39045, 8.039955], [4.173936, 1.39045, 16.079081], [1.393064, 4.17655, 49.116208], [1.393064, 4.17655, 8.038297], [1.393064, 4.17655, 16.077423], [4.176564, 4.17395, 8.039955], [4.176564, 4.17395, 16.079081], [0.000882, 0.000105, 2.009781], [0.000882, 0.000105, 10.048907], [0.000882, 0.000105, 18.088033], [2.782618, 2.783605, 2.009781], [2.782618, 2.783605, 10.048907], [2.782618, 2.783605, 18.088033], [1.390436, 1.39305, 4.020391], [1.390436, 1.39305, 12.059517], [1.390436, 1.39305, 20.098643], [4.173936, 1.39045, 4.018734], [4.173936, 1.39045, 12.05786], [4.173936, 1.39045, 20.096986], [1.393064, 4.17655, 4.020391], [1.393064, 4.17655, 12.059517], [1.393064, 4.17655, 20.098643], [4.176564, 4.17395, 4.018734], [4.176564, 4.17395, 12.05786], [4.176564, 4.17395, 20.096986], [5.566118, 5.566895, 6.029344], [5.566118, 5.566895, 14.06847], [2.784382, 2.783395, 6.029344], [2.784382, 2.783395, 14.06847], [2.784382, 2.783395, 22.107596], [0.0, 0.0, 0.0], [0.0, 0.0, 8.039126], [0.0, 0.0, 16.078252], [2.7835, 2.7835, 8.039126], [2.7835, 2.7835, 16.078252], [0.0, 0.0, 4.019563], [0.0, 0.0, 12.058689], [0.0, 0.0, 20.097815], [2.7835, 2.7835, 4.019563], [2.7835, 2.7835, 12.058689], [2.7835, 2.7835, 20.097815], [2.783458, 5.56692, 2.009781], [2.783458, 5.56692, 10.048907], [2.783458, 5.56692, 18.088033], [4.2e-05, 2.78342, 2.009781], [4.2e-05, 2.78342, 10.048907], [4.2e-05, 2.78342, 18.088033], [2.783542, 8e-05, 6.029344], [2.783542, 8e-05, 14.06847], [5.566958, 2.78358, 6.029344], [5.566958, 2.78358, 14.06847], [5.566958, 2.78358, 22.107596], [1.124443, 1.661438, 23.760248], [1.124443, 1.661438, 32.070845], [1.124443, 1.661438, 40.381442], [3.907943, 1.122062, 24.610244], [3.907943, 1.122062, 32.920841], [3.907943, 1.122062, 41.231438], [3.907943, 1.122062, 0.424998], [1.659057, 4.444938, 23.760248], [1.659057, 4.444938, 32.070845], [1.659057, 4.444938, 40.381442], [4.442557, 3.905562, 24.610244], [4.442557, 3.905562, 32.920841], [4.442557, 3.905562, 41.231438], [4.442557, 3.905562, 0.424998], [0.506099, 0.13057, 26.262895], [0.506099, 0.13057, 34.573492], [0.506099, 0.13057, 42.884089], [2.277401, 2.91407, 26.262895], [2.277401, 2.91407, 34.573492], [2.277401, 2.91407, 42.884089], [1.124443, 1.661438, 28.765542], [1.124443, 1.661438, 37.076139], [1.124443, 1.661438, 45.386736], [3.907943, 1.122062, 27.915547], [3.907943, 1.122062, 36.226144], [3.907943, 1.122062, 44.536741], [1.659057, 4.444938, 28.765542], [1.659057, 4.444938, 37.076139], [1.659057, 4.444938, 45.386736], [4.442557, 3.905562, 27.915547], [4.442557, 3.905562, 36.226144], [4.442557, 3.905562, 44.536741], [5.060901, 5.43643, 22.107597], [5.060901, 5.43643, 30.418194], [5.060901, 5.43643, 38.728791], [5.060901, 5.43643, 47.039388], [3.289599, 2.65293, 30.418194], [3.289599, 2.65293, 38.728791], [3.289599, 2.65293, 47.039388], [0.0, 0.0, 24.185246], [0.0, 0.0, 32.495843], [0.0, 0.0, 40.80644], [2.7835, 2.7835, 24.185246], [2.7835, 2.7835, 32.495843], [2.7835, 2.7835, 40.80644], [2.7835, 2.7835, 0.0], [0.0, 0.0, 28.340544], [0.0, 0.0, 36.651141], [0.0, 0.0, 44.961738], [2.7835, 2.7835, 28.340544], [2.7835, 2.7835, 36.651141], [2.7835, 2.7835, 44.961738], [2.846686, 5.358532, 26.262895], [2.846686, 5.358532, 34.573492], [2.846686, 5.358532, 42.884089], [5.503814, 2.575032, 26.262895], [5.503814, 2.575032, 34.573492], [5.503814, 2.575032, 42.884089], [2.720314, 0.208468, 22.107597], [2.720314, 0.208468, 30.418194], [2.720314, 0.208468, 38.728791], [2.720314, 0.208468, 47.039388], [0.063186, 2.991968, 30.418194], [0.063186, 2.991968, 38.728791], [0.063186, 2.991968, 47.039388]]}, "structure_after_relaxing_A": {"symbols": ["O", "O", "O", "O", "O", "O", "O", "O", "O", "O", "O", "O", "O", "O", "O", "O", "O", "O", "O", "O", "O", "O", "O", "O", "O", "O", "O", "O", "O", "O", "O", "O", "O", "Nb", "Nb", "Nb", "Nb", "Nb", "Nb", "Nb", "Nb", "Nb", "Nb", "Nb", "K", "K", "K", "K", "K", "K", "K", "K", "K", "K", "K", "O", "O", "O", "O", "O", "O", "O", "O", "O", "O", "O", "O", "O", "O", "O", "O", "O", "O", "O", "O", "O", "O", "O", "O", "O", "O", "O", "O", "O", "O", "O", "O", "O", "O", "O", "O", "O", "O", "O", "Sc", "Sc", "Sc", "Sc", "Sc", "Sc", "Sc", "Sc", "Sc", "Sc", "Sc", "Sc", "Sc", "La", "La", "La", "La", "La", "La", "La", "La", "La", "La", "La", "La", "La"], "cell": [[5.567, 0.0, 0.0], [0.0, 5.567, 0.0], [0.0, 0.0, 49.117037]], "positions": [[1.20973, 1.495078, 48.656356], [1.390436, 1.39305, 8.038297], [1.356811, 1.401774, 16.05551], [4.173936, 1.39045, 8.039955], [4.139793, 1.386709, 16.099755], [1.498807, 4.368311, 48.645251], [1.393064, 4.17655, 8.038297], [1.347175, 4.15972, 16.057692], [4.176564, 4.17395, 8.039955], [4.132612, 4.192537, 16.097455], [0.129849, 0.013207, 1.947907], [0.000882, 0.000105, 10.048907], [0.047747, 0.004012, 18.087843], [2.684505, 2.791212, 2.072317], [2.782618, 2.783605, 10.048907], [2.696073, 2.787913, 18.084139], [1.363517, 1.391591, 4.058702], [1.390436, 1.39305, 12.059517], [1.341194, 1.430255, 20.246357], [4.1634, 1.376122, 3.982979], [4.173936, 1.39045, 12.05786], [4.045331, 1.272928, 20.008563], [1.356178, 4.169045, 4.05646], [1.393064, 4.17655, 12.059517], [1.512654, 4.30611, 20.275144], [4.157976, 4.198452, 3.983756], [4.176564, 4.17395, 12.05786], [4.280631, 4.070631, 19.987832], [5.547831, 5.567104, 6.025853], [5.566118, 5.566895, 14.06847], [2.792532, 2.784534, 6.054625], [2.784382, 2.783395, 14.06847], [2.986551, 2.714551, 22.022722], [-0.044031, 0.017857, 0.037376], [0.0, 0.0, 8.039126], [0.064408, 0.007175, 16.074552], [2.7835, 2.7835, 8.039126], [2.839151, 2.791968, 16.074944], [0.071842, -0.007229, 4.078838], [0.0, 0.0, 12.058689], [-0.041223, 0.091174, 20.109993], [2.845077, 2.775768, 3.966289], [2.7835, 2.7835, 12.058689], [2.803144, 2.892764, 20.105413], [2.815162, 5.551504, 2.016819], [2.783458, 5.56692, 10.048907], [2.780519, 5.586409, 18.054396], [-0.002121, 2.770719, 2.018318], [4.2e-05, 2.78342, 10.048907], [0.008263, 2.794126, 18.060177], [2.800876, -0.001653, 6.037686], [2.783542, 8e-05, 14.06847], [5.577217, 2.781556, 6.039977], [5.566958, 2.78358, 14.06847], [5.598051, 2.884134, 22.202527], [1.260815, 1.543601, 23.940413], [1.124443, 1.661438, 32.070845], [1.121625, 1.662623, 40.381058], [3.949776, 1.102375, 24.458883], [3.907943, 1.122062, 32.920841], [3.903733, 1.120806, 41.223071], [4.035002, 1.184285, -0.022189], [1.777899, 4.495352, 23.884667], [1.659057, 4.444938, 32.070845], [1.658327, 4.446927, 40.380314], [4.441822, 3.919628, 24.677324], [4.442557, 3.905562, 32.920841], [4.442098, 3.904447, 41.223898], [4.412214, 4.017747, -0.021562], [0.492453, 0.100271, 26.288225], [0.506099, 0.13057, 34.573492], [0.490077, 0.128072, 42.862114], [2.31191, 2.905615, 26.283968], [2.277401, 2.91407, 34.573492], [2.283392, 2.912765, 42.859402], [1.137481, 1.657742, 28.766165], [1.124443, 1.661438, 37.076139], [1.079204, 1.69427, 45.308577], [3.918929, 1.117573, 27.908775], [3.907943, 1.122062, 36.226144], [3.871179, 1.086023, 44.561961], [1.672251, 4.441726, 28.771686], [1.659057, 4.444938, 37.076139], [1.691855, 4.481638, 45.305334], [4.467915, 3.888399, 27.936969], [4.442557, 3.905562, 36.226144], [4.469709, 3.869318, 44.56943], [5.259278, 5.547661, 22.038181], [5.064315, 5.436921, 30.424007], [5.060901, 5.43643, 38.728791], [5.152566, 5.482633, 46.99246], [3.296921, 2.648547, 30.425703], [3.289599, 2.65293, 38.728791], [3.188784, 2.685597, 46.977875], [0.059804, -0.044755, 24.228329], [0.0, 0.0, 32.495843], [-0.006186, 0.000223, 40.792062], [2.779974, 2.783936, 24.239506], [2.7835, 2.7835, 32.495843], [2.785034, 2.783751, 40.792311], [2.782174, 2.816918, -0.031315], [0.006737, -0.006803, 28.349106], [0.0, 0.0, 36.651141], [0.01103, -0.004947, 44.923503], [2.803436, 2.785084, 28.352023], [2.7835, 2.7835, 36.651141], [2.759275, 2.779506, 44.926198], [2.862065, 5.375666, 26.236781], [2.846686, 5.358532, 34.573492], [2.834615, 5.356188, 42.868538], [5.536744, 2.568324, 26.269927], [5.503814, 2.575032, 34.573492], [5.506238, 2.572709, 42.871226], [2.744432, 0.21939, 22.296975], [2.723835, 0.207594, 30.419447], [2.720314, 0.208468, 38.728791], [2.754573, 0.179195, 46.987498], [0.070357, 2.990619, 30.413399], [0.063186, 2.991968, 38.728791], [-0.004831, 2.951272, 46.994876]]}}, "run_times": ["r²SCAN relaxation of a strained layer in the DFT code, 4 runs (20 atoms): 15 to 106 s each on 16 vCPUs (AMD EPYC, Intel Xeon).", "r²SCAN bands and permittivity of a strained layer in the DFT code, 2 runs (20 atoms): 97 to 102 s each on 16 vCPUs (AMD EPYC, Intel Xeon).", "r²SCAN, HSE06, dielectric-dependent hybrid and spin–orbit levels of a strained layer in the DFT code, 2 runs (20 atoms): 114 to 160 s each on 16 vCPUs (AMD EPYC).", "r²SCAN relaxation of the superlattice (120 atoms): 398 s on 16 vCPUs (Intel Xeon)."]}